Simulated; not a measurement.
{"formula": "KZrVO5", "space_group": "C2/c", "property": "Bader charges", "method": {"name": "r²SCAN, with Bader's analysis of the density", "program": "our DFT code", "known_error": "In our tests on over 100 crystals, our DFT code's and VASP's mean charges of an element differed by 0.01 e in the median, and by about 0.3 e at most, in perchlorates, where our DFT code's match a calculation with all the electrons."}, "notes": ["Sites are numbered by element in the order of the structure's list, and are given only where an element's atoms differ by 0.05 e or more.", "A Bader charge is not an oxidation state: in a salt it's usually smaller, and in an alloy it also counts how the atoms share the space.", "Our own script averages the atoms' charges, and gives any maximum of the density on a bond between two like atoms of a non-metal or metalloid to those atoms.", "The remaining notes are on the crystal's structure and ground state.", "In a chromate or an alkali metal's vanadate, the gap in r²SCAN can be too wide, as four were by 15 to 23% in our tests."], "structure": {"cell": {"a": 7.23, "b": 9.51, "c": 7.654, "beta": 114.67}, "sites": [["K", "4e", 0, 0.3297, 0.25], ["Zr", "4a", 0, 0, 0], ["V", "4e", 0, 0.6851, 0.25], ["O", "4e", 0, 0.062, 0.25], ["O", "8f", 0.0859, 0.2089, 0.6172], ["O", "8f", 0.1905, 0.4228, 0.8975]], "relaxed_in": "r²SCAN", "starting_structure": "a calculated one from the Alexandria database"}, "values": {"mean_charges_e": {"K": 0.86, "Zr": 2.71, "V": 2.29, "O": -1.17}, "charges_of_unlike_sites_e": {"O1": -1.31, "O2": -1.15, "O3": -1.13}, "mean_basin_volumes_Å3": {"K": 18.5, "Zr": 10.4, "V": 7.6, "O": 16.6}}, "ground_state": {"method": "r²SCAN", "program": "our DFT code", "energy_above_hull_meV_per_atom": 28, "magnetic_order": "none"}, "run_times": {"this_property": ["Our DFT code, r²SCAN single point with Bader charges (16 atoms, 160 k-points): 9 s on 16 vCPUs (Intel Xeon)."]}}